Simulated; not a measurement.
{"formula": "HgZn2Se3", "space_group": "Cc", "property": "point defect", "of": {"defect": "Se vacancy", "site": ["Se", "4a", 0.1405, 0.0947, 0.3961]}, "method": {"name": "r²SCAN+rVV10 supercell at one k-point, searched from several starting structures in PBEsol, corrected for its size, and set against HSE06's band edges", "program": "VASP 6.6.1, with our DFT code for the band edges and the permittivity, and pydefect 0.10.1 for the correction", "known_error": "Seven anion vacancies' levels were 0.6 eV from measured ones on average; formation energies were 0.5 eV off for Schottky and Frenkel pairs, nearly all in halides, and a like calculation of neutral oxygen vacancies was 0.8 eV off."}, "notes": ["Charges from +2 to −2 were calculated, in a supercell of 48 atoms whose images lie 10.8 Å apart. There, at one mean-value k-point, away from Γ, VASP relaxed 16 defect structures with PBEsol, and then, with r²SCAN+rVV10, the best at each charge that the defect held. A relaxation stops, often at its first step in the second functional, once it is predicted to gain under 4 meV more in the first or 8 meV in the second, and that gain is counted. One that runs out of steps may have up to 50 meV left. The size correction (after Kumagai and Oba) uses a static permittivity of 12.6 to 13.4 by axis. Of three sites it is on the one that is lowest at a charge of +2, by 0.18 and 0.24 eV in PBEsol. Its other charges were started only there, and on another site its levels may differ.", "Only the nearest neighbours are listed, so longer bonds may be left out.", "The remaining notes are on the crystal's structure and ground state.", "Without spin–orbit coupling, a narrow gap in r²SCAN+rVV10 of a compound of Sb, Te, Hg or Tl can be too wide as well as too narrow.", "With spin–orbit coupling a gap in r²SCAN+rVV10 is usually too narrow, so it needn't be nearer the real one than the gap without."], "caution": "Some of these results are doubtful; see the notes after them.", "structure": {"cell": {"a": 7.094, "b": 12.335, "c": 7.073, "beta": 109.09}, "sites": [["Hg", "4a", 0, 0.0873, 0], ["Zn", "4a", 0.0025, 0.417, 0.0037], ["Zn", "4a", 0.0034, 0.2545, 0.5056], ["Se", "4a", 0.1055, 0.4184, 0.3698], ["Se", "4a", 0.1379, 0.2629, 0.8726], ["Se", "4a", 0.1405, 0.0947, 0.3961]], "relaxed_in": "r²SCAN+rVV10", "starting_structure": "a calculated one from the Alexandria database"}, "values": {"host_band_gap_eV": 1.44, "stable_charges": [2, 0], "transition_levels": [{"charges": "+2/0", "above_valence_band_eV": 0.53, "below_conduction_band_eV": 0.91}], "formation_energy_with_fermi_level_at_valence_band_top_eV": {"+2": 0.52, "0": 1.58, "-1": 3.21, "-2": 4.5}, "formation_energy_with_fermi_level_in_mid_gap_eV": 1.58, "growth_for_these_energies": {"favours_the_defect": "most", "chemical_potentials_from_elements_at_0_K_eV": {"Se": -0.51}, "in_equilibrium_with": ["the phases into which the crystal would decompose, in its place", "elemental Hg", "solid HgSe from the Materials Project"]}, "opposite_growth": {"chemical_potentials_from_elements_at_0_K_eV": {"Se": 0.0}, "in_equilibrium_with": ["the phases into which the crystal would decompose, in its place", "elemental Se"], "adds_to_formation_energy_eV": 0.51}}, "ground_state": {"method": "r²SCAN+rVV10", "program": "our DFT code", "energy_above_hull_meV_per_atom": 15, "magnetic_order": "none"}, "notes_on_the_results": {"notes": ["Aligned by the mean electrostatic potential, HSE06's valence-band top lies 0.29 eV below r²SCAN+rVV10's, and its conduction-band bottom 0.28 eV above r²SCAN+rVV10's, whose gap is 0.87 eV with the supercell's settings. These values leave out spin–orbit coupling, which narrows the ground state's gap by 0.11 eV. Unless it is said below, a deep level stays put while those edges move, so its depth changes by that edge's shift.", "The level (+2/0) takes more than one electron at once (negative U), and there the charge +1 lies 0.70 eV higher with its electron self-trapped (and its self-interaction taken out). No negative state was found to be stable in the gap (though the crossing (0/−2) lies only 0.02 eV inside the conduction band).", "At a charge of +2, its 2 nearest Zn (at first 2.43 Å away) move about 0.55 Å outwards, and its 2 nearest Hg (at first 2.65 Å away) move about 0.55 Å outwards. At a charge of 0, its 2 nearest Zn (at first 2.43 Å away) move about 0.4 Å outwards, and its 2 nearest Hg (at first 2.65 Å away) move about 0.85 Å inwards.", "At a charge of −2 it or the atoms near it can rearrange, but the best such structure that was found misses being stable by 0.04 eV where it comes nearest: one Hg atom nearby moves 1.6 Å towards the site, and then has 1 Zn at 2.55 Å, 1 Se at 2.94 Å and 1 Hg at 2.97 Å, while one other Hg atom moves 1.3 Å towards the site.", "These energies put the crystal 15 meV per atom above its competing phases of other formulas, which is within the functional's error, so it is taken as level with them, which narrows the chemical potentials' range or fixes them.", "Not every starting structure settled in the search for a distortion that traps an electron at a charge of +2, so a lower state at a charge of +1 may have been missed.", "These further numbers aren't settled. The distortion that traps the electron costs 0.82 eV, so that its light would peak at 0.40 eV.", "With the Fermi level at the valence-band top, the formation energy is 1.74 eV at a charge of +1. By these runs that charge is never stable."]}, "run_times": {"this_property": ["Our DFT code, r²SCAN single point, 2 runs (12 atoms): 14 s (36 k-points) and 34 s (135 k-points) on 4 vCPUs (AMD EPYC).", "Our DFT code, r²SCAN single point with band energies (12 atoms, 100 k-points, bands at 150 k-points): 22 s on 16 vCPUs (AMD EPYC).", "Our DFT code, r²SCAN single point with band energies, 2 runs (12 atoms): 22 s (4×4×4 k-mesh, bands at 4 k-points) and 26 s (100 k-points, bands at 5 k-points) on 4 vCPUs (AMD EPYC).", "Our DFT code, HSE06 single point (12 atoms, 4×4×4 k-mesh): 2.6 min on 16 vCPUs (AMD EPYC).", "Our DFT code, r²SCAN DFPT Γ-point phonons, permittivity and Born charges with their ground state (12 atoms, 100 k-points, further k-points of its own for the field's response): 3.1 min on 16 vCPUs (AMD EPYC).", "pydefect, finite-size charge corrections, 22 runs: 2 to 4 s each on 4 vCPUs, summing to 48 s.", "Its runs, timed or not, include those on the perfect crystal, and any on an element, but not those behind its hull of competing phases."]}}